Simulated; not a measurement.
{"property": "XPS core-level shifts at a defect", "host": "bixbyite In₂O₃", "formula": "In2O3", "space_group": "Ia-3", "defect": "Zr on a site of In next to an interstitial O", "symbol": "Zr_In–O_i(+1)", "charge": 1, "series": ["Core-level shifts of Zr in bixbyite In₂O₃", "Core-level shifts of the host's atoms around a guest on a site of In next to an interstitial O in bixbyite In₂O₃"], "method": "Every value is calculated by DFT, and not measured, in the plane-wave PAW program VASP 6.6.1. The cell has 160 sites, on a lattice from r²SCAN in our DFT code, with one mean-value k-point, a cutoff of 410 eV and the PAW files In_d, O and Zr_sv. The start is the lowest state of this charge in an earlier search of many sites, shapes and spins, in r²SCAN and HSE06. Its relaxation is in the meta-GGA r²SCAN, as a closed shell. That state's bonds, charges and core levels are used to choose at most three atoms, within 5.5 Å of the defect. On that structure, r²SCAN, the screened hybrid HSE06 and the GGA PBEsol give each one's binding energy as the difference of two total energies (ΔSCF), without and with a whole core hole. Its electron leaves the cell, the valence electrons relax, and the atoms and the other core electrons are held. The hole has no spin, and there is no spin–orbit coupling. Such an energy holds a constant of the PAW file, so only its shift is given, from a reference in the same supercell. Our own code aligns each cell with the perfect one by its far atoms' core levels, and takes out the potential of a charged defect's images, as Kumagai and Oba's point charges (Phys. Rev. B 89, 195205) in the crystal's calculated static permittivity. Bader charges are from critic2, with the smooth valence density summed in the whole density's basins, so they can differ from all-electron ones. The warm-ups start from neutral atoms' density, which in a charged cell draws a harmless warning from VASP's mixer (BRMIX).", "definitions": "A positive shift is to a higher binding energy. It's that between two peaks of one sample, with one Fermi level, in the limit of few defects. A defect that moves the Fermi level also moves all the peaks together, which isn't counted. A charged defect's own potential is counted, with no screening by free carriers or by a nearby defect of the other sign. The initial-state part is from the Kohn–Sham core level in the ground state, and the screening part is the rest, which is negative where the electrons screen the hole better than at the reference. The final state is the one that an SCF with a closed shell reached, and there are no satellites, widths or intensities. Few atoms lie beside a dilute defect, so a shift doesn't show that its peak could be seen. A small v is a vacancy.", "lab_check": "This method missed its lab check, whose mark was a mean miss of 25%. On 36 shifts of a host's atom with one or two known bonds changed, r²SCAN's mean miss was 0.63 eV, or 56% of the measured shifts' mean size (59% in HSE06 and 52% in PBEsol). Of the 34 that were measured at 0.3 eV or more, it gave 33 the right sign and 1 almost no shift, but it gave the smaller shift of Si–H in silicon the wrong sign. All are lines of O, C, Si, Ge or As, so no metal's line was checked, and none was measured at a lone defect in a bulk crystal. They are of the same bond at a surface, at an interface or in a film, where its strain, screening and charge differ. Our shift was too large in 13 of the 14 where our defect was charged (mostly O–H), and too small in 15 of the 22 where it was neutral. On 6 shifts between two forms of a guest, mostly in heavily doped or implanted samples, r²SCAN's mean miss was 2.55 eV (89%), with every sign right. Most of that miss is from two shifts in SiO₂ between forms of opposite charge, which it made about 2.5 times too large.", "known_error": "In our tests in r²SCAN, a cell about twice as large moved 35 shifts at 16 charged defects by a mean 0.02 eV (1.5% of their mean size) and at most 0.08, and 12 shifts at 6 neutral ones by a mean 0.04 eV (6%) and at most 0.15, at a deep defect in silicon. A cutoff of 600 eV with harder PAW files for the light elements moved 20 shifts by a mean 0.01 eV (0.7%). Like atoms' core levels in the perfect cells differ by up to 0.04 eV, and mostly by under 0.01, so a shift of under 0.1 eV means little. Searching 61 defects again, with three times the random moves, found a lower state at 7 of their 183 stable charges (4%).", "lines": [{"line": "Zr 3d", "atom": "Zr2", "which": "the defect's own Zr", "neighbours_in_r²SCAN": "7 O at 2.09 to 2.21 Å", "Bader_charge_in_r²SCAN_e": 2.63, "against": "the line of Zr_In(+1) in the same crystal", "shift_eV": {"r²SCAN": -0.14, "HSE06": -0.15, "PBEsol": -0.15}, "agreement_between_methods": "The three methods agree on the sign. They span 0.01 eV, or 7% of their mean size.", "parts_in_r²SCAN_eV": {"initial_state": -0.15, "screening": 0.01}, "alignment_and_images_included_in_r²SCAN_eV": 0.04, "reference_sites_in_r²SCAN": [{"neighbours": "6 O at 2.07 to 2.19 Å", "Bader_charge_e": 2.64}]}, {"line": "O 1s", "atom": "O1", "which": "part of the defect itself, on no site of O's own or sharing one", "neighbours_in_r²SCAN": "1 O at 1.48 Å, 1 Zr at 2.09 Å and 1 In at 2.13 Å", "Bader_charge_in_r²SCAN_e": -0.68, "against": "the line of O in the perfect crystal", "shift_eV": {"r²SCAN": 2.62, "HSE06": 2.79, "PBEsol": 2.47}, "agreement_between_methods": "The three methods agree on the sign. They span 0.32 eV, or 12% of their mean size.", "parts_in_r²SCAN_eV": {"initial_state": 2.18, "screening": 0.44}, "alignment_and_images_included_in_r²SCAN_eV": 0.33, "reference_sites_in_r²SCAN": [{"neighbours": "4 In at 2.13 to 2.23 Å", "Bader_charge_e": -1.29}]}, {"line": "O 1s", "atom": "O3", "which": "of the O at and around the defect, the one with the largest initial-state shift, which is bonded to the defect's own O", "neighbours_in_r²SCAN": "1 O at 1.48 Å, 1 Zr at 2.14 Å and 2 In at 2.18 to 2.30 Å", "Bader_charge_in_r²SCAN_e": -0.73, "against": "the line of O in the perfect crystal", "shift_eV": {"r²SCAN": 2.99, "HSE06": 3.13, "PBEsol": 2.86}, "agreement_between_methods": "The three methods agree on the sign. They span 0.27 eV, or 9% of their mean size.", "parts_in_r²SCAN_eV": {"initial_state": 2.66, "screening": 0.33}, "alignment_and_images_included_in_r²SCAN_eV": 0.33, "reference_sites_in_r²SCAN": [{"neighbours": "4 In at 2.13 to 2.23 Å", "Bader_charge_e": -1.29}]}], "structure_in_r²SCAN": {"shape": "One O lies between the sites, with 1 O at 1.48 Å, 1 Zr at 2.09 Å and 1 In at 2.13 Å. One Zr lies on a 6-fold site of In, with 7 O at 2.09 to 2.21 Å. Those two atoms are 2.09 Å apart. Of the host's other atoms, these have drawn apart: In–O from 2.21 to 3.00 Å. The site of In that holds Zr is of kind 2 of 2, which has 6 O at 2.13 to 2.23 Å in the perfect crystal.", "largest_force_eV_per_Å": 0.03, "triplet_above_the_closed_shell_at_this_structure_and_k_point_eV": 2.37, "nearest_and_most_shifted_atoms": {"columns": "atom, x, y and z (Å from the defect's middle), Bader charge (e), and initial-state shift (eV; In 3d, O 1s and Zr 3d) from its own site in the perfect crystal, or for one of the defect's own atoms from its reference", "rows": ["O1 0.114 0.770 -0.698 -0.68 +2.18", "Zr2 -0.114 -0.769 0.698 +2.63 -0.15", "O3 1.353 0.664 0.105 -0.73 +2.66", "O4 -1.108 0.807 1.649 -1.31 +0.37", "O5 -1.235 -1.911 2.084 -1.32 +0.44", "O6 -1.606 -1.464 -0.633 -1.30 +0.42", "In7 0.229 2.393 -2.075 +1.95 +0.25", "O8 1.479 -1.440 1.969 -1.31 +0.43", "O9 1.139 -1.860 -0.758 -1.31 +0.38", "O10 1.561 0.848 -3.036 -1.28 +0.38", "O11 -1.251 1.274 -3.080 -1.27 +0.28", "In12 2.561 -0.330 -1.583 +1.94 +0.52", "O13 -1.247 3.260 -0.812 -1.28 +0.26", "O14 1.535 3.579 -0.741 -1.29 +0.52", "In15 2.630 2.339 0.650 +1.95 +0.42", "In16 -2.549 -0.313 -2.238 +1.94 +0.39", "O17 1.135 3.615 -3.545 -1.27 +0.44"]}, "references": {"Zr_In(+1)": "One Zr lies on a 6-fold site of In, with 6 O at 2.07 to 2.19 Å. The site of In that holds Zr is of kind 2 of 2, which has 6 O at 2.13 to 2.23 Å in the perfect crystal."}, "primitive_cell_Å": ["5.0785 5.0785 5.0785", "5.0785 -5.0785 -5.0785", "-5.0785 5.0785 -5.0785"], "supercell_matrix": [[-1, 1, 0], [-1, -1, -2], [-1, -2, -1]], "nearest_image_Å": 14.4}, "run_times": ["r²SCAN relaxation in VASP, with core levels and a triplet's single point, 2 runs (160 to 161 atoms): 989 to 2,215 s each on 16 vCPUs (AMD EPYC).", "r²SCAN relaxation of the perfect cell in VASP, with core levels and Bader charges (160 atoms): 545 s on 16 vCPUs (AMD EPYC).", "r²SCAN single point in VASP, and its Bader charges in critic2, 3 runs (160 to 161 atoms): 515 to 965 s each on 16 vCPUs (AMD EPYC).", "r²SCAN single points without a core hole and with each, in VASP, from a semilocal warm-up, 3 runs (160 to 161 atoms): 1,473 to 2,497 s each on 16 vCPUs (AMD EPYC).", "HSE06 single point without a core hole, in VASP, from a semilocal warm-up, 3 runs (160 to 161 atoms): 1,614 to 2,532 s each on 16 vCPUs (AMD EPYC, Intel Xeon).", "HSE06 single point with a core hole, in VASP, from a semilocal warm-up, 5 runs (160 to 161 atoms): 1,837 to 4,071 s each on 16 vCPUs (AMD EPYC).", "PBEsol single points without a core hole and with each, in VASP, from a semilocal warm-up, 3 runs (160 to 161 atoms): 446 to 1,041 s each on 16 vCPUs (AMD EPYC, Intel Xeon).", "PBEsol single point without a core hole, in VASP, from a semilocal warm-up (160 atoms): 215 s on 16 vCPUs (AMD EPYC)."]}